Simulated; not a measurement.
{"formula": "Cu13Ge2", "space_group": "P-1", "property": "orbital make-up of the electronic states", "method": {"name": "r²SCAN, with Löwdin's projections of the states", "program": "our DFT code", "known_error": "In our tests on 61 crystals, our DFT code and VASP agreed within 0.05 eV on a centre and 1 point on a share nine times in ten, but another choice of orbitals often changes a share by 10 to 60% of itself, and typically moves a centre by 0.1 eV, or by 0.3 for an early metal's d and 0.7 for a metal's p."}, "notes": ["Our DFT code projects the states on free atoms' orbitals, made orthogonal by Löwdin's method, and our own script averages over energy, so counts and shares are approximate.", "A shell's centre is the mean energy of the middle 80% of its filled states, over all its element's atoms, and its marks are the means around their 10% and 90% points. Its count includes its share of the bonds, so a formally empty shell has one too.", "Energies are from the Fermi level, and states are counted down to −12 eV, or −17 for Ge 4s and Ge 4p. A shell may have gaps between its marks, so its centre is a mean and needn't be a level. Weight in a distant band can pull a mark far out, and the centre too.", "Densities of states are of both spins, and are converged to about 5%, except beside narrow peaks and in dips. Those at the Fermi level are averaged over about 0.1 eV, so beside a steep edge they take in its tail."], "caution": "Some of these results are doubtful; see the notes after them.", "structure": {"cell": {"a": 4.434, "b": 6.298, "c": 6.829, "alpha": 71.27, "beta": 83.5, "gamma": 89.06}, "sites": [["Cu", "1a", 0, 0, 0], ["Cu", "2i", 0.1384, 0.2662, 0.2004], ["Cu", "2i", 0.203, 0.4043, 0.8094], ["Cu", "2i", 0.2704, 0.5319, 0.3963], ["Cu", "2i", 0.3341, 0.6651, 0.998], ["Cu", "2i", 0.3906, 0.8, 0.5994], ["Cu", "2i", 0.4644, 0.9332, 0.1942], ["Ge", "2i", 0.0781, 0.1456, 0.6093]], "relaxed_in": "r²SCAN", "starting_structure": "a calculated one from the Alexandria database"}, "values": {"filled_shells": {"Cu 3d": {"electrons_per_atom": 9.8, "centre_eV": -3.23, "lower_mark_eV": -4.7, "upper_mark_eV": -2.0}, "Ge 4s": {"electrons_per_atom": 1.6, "centre_eV": -9.2, "lower_mark_eV": -11.9, "upper_mark_eV": -1.8}, "Ge 4p": {"electrons_per_atom": 3.4, "centre_eV": -4.52, "lower_mark_eV": -7.6, "upper_mark_eV": -0.7}}, "states_at_the_fermi_level_per_eV_per_atom": 0.26, "mean_states_per_eV_per_atom_in_ranges_from_the_fermi_level": {"−1.5 to 0 eV": 0.36, "−0.3 to 0 eV": 0.28, "0 to 0.3 eV": 0.26, "0 to 1.5 eV": 0.25}, "shares_at_the_fermi_level_percent": {"Cu 3d": 29, "Ge 4p": 19, "Ge 4s": 4, "the rest": 47}, "states_at_the_fermi_level_per_eV_per_atom_of_its_element": {"Cu 3d": 0.088, "Ge 4s": 0.085, "Ge 4p": 0.37}}, "ground_state": {"method": "r²SCAN", "program": "our DFT code", "energy_above_hull_meV_per_atom": 23, "magnetic_order": "none"}, "notes_on_the_results": {"notes": ["Within 1.5 eV of the Fermi level the density of states, per eV and atom and averaged over about 0.1 eV, is highest (0.54) at the lower end of that range. Within 1.5 eV of the Fermi level it is lowest (0.23) at the upper end of that range.", "The rest of the states lies in shells that aren't named, such as most elements' outer s, or in no orbital, as between the atoms. At the Fermi level it is so large that the named shells are a poor description. Most metals' empty p shells aren't projected on, so their neighbours' counts and shares take in part of that weight."]}, "run_times": {"this_property": ["Our DFT code, r²SCAN single point with density of states (15 atoms, 288 k-points, 1,650-point k-mesh for the density of states): 2.1 min on 16 vCPUs (AMD EPYC)."]}}